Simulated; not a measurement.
{"formula": "RhTeAt", "space_group": "C2/m", "property": "relaxed structure and formation energy", "method": {"name": "r²SCAN+rVV10", "program": "our DFT code", "known_error": "On layered crystals in our tests, it missed measured formation enthalpies by 0.08 eV per atom and volumes by 1.9% on average."}, "notes": ["A learned potential took the relaxation's first steps, and DFT finished it. No distortion of lower symmetry was looked for, except any that an order of spins or orbitals brings, so the crystal may be unstable against one.", "The values with spin–orbit coupling rest on a further run, with no atom moved. All the others leave it out. In our tests on six compounds, our DFT code and VASP differed by 0.01 eV per atom on average in the coupling's effect on the formation energy. The states at the Fermi level that it has with the coupling are averaged over about 0.1 eV.", "The hull is built from a list of measured and predicted phases of these elements, in the same method. Most of those were relaxed by a learned potential and then loosely by DFT, which in a few left the potential's cell as it was.", "Our list of phases has no other structure of this formula, so none was compared.", "Nearly all the compounds of At from which the hull is built are copies of like elements' compounds, so a missing competing phase is likelier than usual.", "Spin–orbit coupling, left out unless a result names it, is strong in At. In our r²SCAN tests it raised four astatides' formation energies by 0.2 eV per At atom, lowered KAtF₄'s by as much, and narrowed the astatides' gaps by up to 0.9 eV.", "Astatine has no stable isotope, so this crystal is radioactive.", "With spin–orbit coupling a gap in r²SCAN+rVV10 is usually too narrow, so it needn't be nearer the real one than the gap without."], "caution": "Some of these results are doubtful; see the notes after them.", "structure": {"cell": {"a": 14.383, "b": 3.924, "c": 7.051, "beta": 118.79}, "sites": [["Rh", "4i", 0.2495, 0, 0.2387], ["Te", "4i", 0.1473, 0, 0.8196], ["At", "4i", 0.3782, 0, 0.7012]], "relaxed_in": "r²SCAN+rVV10", "before_relaxation": {"source": "a guess, made by putting other elements into another crystal's structure, with its cell estimated from like compounds, by learned potentials and a fit to DFT's volumes", "space_group": "C2/m", "cell": {"a": 14.769, "b": 3.98, "c": 7.003, "beta": 115.74}, "sites": [["Rh", "4i", 0.2502, 0, 0.2385], ["Te", "4i", 0.1496, 0, 0.8255], ["At", "4i", 0.3791, 0, 0.6971]]}}, "values": {"formation_energy_eV_per_atom": -0.325, "energy_above_hull_meV_per_atom": 6, "band_gap_eV": 0.21, "gap_is_direct": false, "least_direct_gap_eV": 0.44, "density_g_per_cm3": 8.39, "volume_Å3_per_atom": 29.06, "magnetic_order": "none", "formation_energy_with_spin_orbit_eV_per_atom": -0.268, "band_gap_with_spin_orbit_eV": 0.0, "states_at_fermi_level_with_spin_orbit_per_eV_per_atom": 0.15, "dimensions_of_bonding": 2, "is_polar": false, "nearest_neighbours_Å": {"Rh–Te": 2.59, "Rh–At": 2.86}, "neighbours": {"Rh": "3 Te (1 at 2.59 and 2 at 2.61 Å) and 3 At (2 at 2.86 and 1 at 2.87 Å) [RhTe₃At₃ octahedron, angles 83 to 98°]", "Te": "3 Rh (1 at 2.59 and 2 at 2.61 Å)", "At": "3 Rh (2 at 2.86 and 1 at 2.87 Å)"}, "shortest_distances_of_other_pairs_Å": {"Rh–Rh": 3.9}, "lowest_mixture_of_other_formulas": [{"formula": "RhAt3", "space_group": "C2/m", "share_of_atoms": 0.444, "formation_energy_eV_per_atom": -0.182, "structure_is_by_analogy": true}, {"formula": "RhTe2", "space_group": "C2/m", "share_of_atoms": 0.333, "formation_energy_eV_per_atom": -0.479, "structure_is_by_analogy": true}, {"formula": "RhTe", "space_group": "P2_1/c", "share_of_atoms": 0.222, "formation_energy_eV_per_atom": -0.406, "structure_is_by_analogy": true}], "energy_above_that_mixture_meV_per_atom": 6}, "notes_on_the_results": {"notes": ["With a gap as narrow as this crystal's, r²SCAN+rVV10 can put the wrong valley lowest, as it does in Ge.", "Through its 3 Te, Rh shares edges with 2 Rh, and corners with 2 Rh (Rh–Te–Rh 98°). That count leaves out At.", "The strongest bonds, judged by their lengths, form layers, and the shortest contact between those is At–At at 3.98 Å.", "The formation energy is relative to fcc Rh, trigonal Te and solid At₂ (a calculated form, as the solid has never been made).", "The RhTe₂ in the mixture lies 24 meV per atom below a measured form, which is in space group Pa-3 (COD 4124648).", "The relaxed crystal is itself among the listed phases, one built by analogy with a form of RhTeCl.", "No moments survive from a start with parallel spins.", "The band gap is indirect, from a point near k = (0, 0.07, 0) to the zone-boundary point k = (0, 0, 0.5). The least direct gap lies at the zone-boundary point k = (0, 0, 0.5). Here k is in the reciprocal axes of the conventional cell.", "With spin–orbit coupling it has no gap, as the valence and conduction bands overlap by at least 0.29 eV.", "In r²SCAN+rVV10, a gap as narrow as this crystal's is often half the real one, or less."]}, "run_times": {"relaxation_and_ground_state": ["The learned potential PET-MAD, first guess at the structure, which DFT may not use (6 atoms): 11 s on 4 vCPUs (AMD EPYC).", "Our DFT code, r²SCAN+rVV10 single point, 5 runs (6 atoms): from 10 s (64 k-points, light settings) to 46 s (48 k-points, spin-polarised) on 4 vCPUs (Intel Xeon), summing to 2.1 min.", "Our DFT code, r²SCAN+rVV10 relaxation, unconverged (6 atoms, 120 k-points, 30 steps): 2.5 min on 16 vCPUs (AMD EPYC).", "Our DFT code, r²SCAN+rVV10 relaxation, 2 runs (6 atoms): 12 s (108 k-points, 2 steps) and 46 s (240 k-points, 6 steps) on 16 vCPUs (AMD EPYC).", "Our DFT code, r²SCAN+rVV10 single point with band energies (6 atoms, 135 k-points, bands at 215 k-points): 14 s on 16 vCPUs (AMD EPYC).", "Our DFT code, r²SCAN+rVV10 single point with band energies, 2 runs (6 atoms, 135 k-points): 22 s (bands at 29 k-points) and 27 s (bands at 34 k-points) on 4 vCPUs (Intel Xeon).", "Our DFT code, r²SCAN+rVV10+SOC single point with band energies (6 atoms, 64 k-points, bands at 13 k-points): 23 s on 16 vCPUs (AMD EPYC).", "Our DFT code, r²SCAN+rVV10+SOC single point with density of states (6 atoms, 108 k-points, 864-point k-mesh for the density of states): 1.9 min on 16 vCPUs (AMD EPYC).", "Together these used 1.8 vCPU-hours."]}}